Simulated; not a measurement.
{"material": "amorphous Ge₃₄Te₃₄Se₃₂", "family": "selector and phase-change alloys", "design": {"base": "Te", "second": "Se", "second_percent": 32, "third": "Ge", "third_percent": 34, "fourth": null, "fourth_percent": 0}, "nominal_atomic_percent": {"Ge": 34.0, "Se": 32.0, "Te": 34.0}, "method": "One cell of this glass, which learned potentials quenched from the melt and DFT then relaxed. One cell's values scatter about the glass's. The melts were cooled under a load, which was chosen to bring six trial glasses near their measured densities. So fast a quench leaves more disorder than a real glass has, and the composition may really crystallise or unmix. VASP then calculated the cells in r²SCAN+rVV10 at one k-point, without spin. A cell counts as relaxed if no force is over 0.15 eV/Å. A learned potential proposes how the ions follow a strain or a field, and directions in which it slides are pinned. That can leave one cell's modulus a fifth too high. The moduli are Voigt's averages, an upper bound. Neighbours are counted within 0.4 Å of the sum of their covalent radii but not across four-membered rings, and their means are over the atoms. The mean bond length averages each kind of bond's median. The formation energy is from the elements' crystals and molecules, whose runs had their own cutoff and k-meshes, with no correction. The electrons' responses are plain r²SCAN's. The spectrum is of independent electrons on a finer mesh, with the empty bands raised by HSE06's shift. Tauc's line is fitted where α is 100,000 to 400,000 per cm. The index is at 1550 nm, from that spectrum alone. The index leaves out the defects' absorption, below the Tauc gap or under 0.25 eV in r²SCAN. A nearly gapless cell's index can be a fifth from the others'.", "check_against_measurements": {"summary": "Against measurements on chalcogenide films and glasses, this method's mean error, and its root-mean-square error in a change, were: density 3% low and 4% (32 cases, and 1 with no value); Young's modulus 14% low and 20% (32 cases); index 7% high and 11% (18 cases); dielectric constant κ 4% high and 24% (8 cases, and 2 with no value); Tauc gap 22% low and 29% (27 cases). Over amorphous materials of all sorts, they were 1% high and 2% for 50 bond lengths, and 1% high and 13% for 53 coordination numbers. Between like materials the Tauc gap did no better than predicting no change. There were too few cases to judge dielectric constant κ. No formation energy or thermal conductivity was compared.", "properties": {"density": {"bar": "met", "least_change_taken_as_resolved": "10%"}, "Young's modulus": {"bar": "missed, with an error in a change of 20%, against a bar of 13% and 44% for predicting no change", "least_change_taken_as_resolved": "22%"}, "refractive index": {"bar": "missed, with an error in a change of 11%, against a bar of 3.5% and 22% for predicting no change", "least_change_taken_as_resolved": "13%"}, "mean bond length": {"bar": "missed, with an error in a change of 2.7% among films, against a bar of 2% and 22% for predicting no change", "least_change_taken_as_resolved": "4%"}, "mean coordination number": {"bar": "missed, with an error in a change of 13% (15% among films), against a bar of 10% and 69% for predicting no change", "least_change_taken_as_resolved": "17%"}}, "failed": {"Tauc gap, between like materials": "an error in a change of 29%, against a bar of 9% and 24% for predicting no change"}}, "atoms_in_the_cell": {"Ge": 34, "Se": 32, "Te": 34}, "density_g_per_cm3": 4.848, "youngs_modulus_gpa": 19.967, "mean_coordination": 2.66, "mean_bond_length_angstrom": 2.516, "formation_energy_ev_per_atom": -0.073, "static_dielectric_constant": 15.932, "refractive_index": 3.22, "tauc_gap_ev": 0.78, "bulk_modulus_gpa": 15.43, "shear_modulus_gpa": 7.774, "electronic_dielectric_constant": 9.4, "hse06_gap_between_levels_at_gamma_ev": 1.102, "failures": [], "structure_from_the_learned_potential": {"cubic_cell_side_angstrom": 14.769, "positions_angstrom": {"Ge": [[7.471, 10.249, 10.121], [12.044, 3.374, 13.908], [7.204, 0.067, 7.207], [0.976, 11.691, 11.62], [6.57, 5.946, 12.753], [6.839, 9.34, 3.808], [14.531, 10.494, 3.579], [10.407, 13.261, 1.635], [13.33, 3.815, 10.067], [12.173, 1.093, 6.968], [10.981, 9.737, 3.346], [7.062, 4.864, 1.823], [2.421, 4.934, 9.78], [1.206, 0.812, 6.668], [14.104, 8.488, 2.16], [10.083, 0.77, 12.532], [7.699, 13.207, 14.127], [6.83, 5.866, 5.339], [4.398, 12.321, 9.534], [9.541, 12.592, 10.75], [3.958, 13.821, 12.947], [5.737, 2.246, 4.166], [6.393, 5.755, 9.091], [11.185, 0.102, 14.656], [5.046, 7.969, 0.774], [10.542, 4.721, 7.166], [14.002, 13.994, 1.815], [13.11, 6.686, 8.132], [14.509, 4.805, 0.043], [6.426, 11.633, 6.62], [2.527, 0.468, 3.16], [0.254, 14.402, 8.591], [2.641, 2.205, 9.958], [1.735, 8.688, 14.136]], "Se": [[7.049, 2.53, 2.186], [8.514, 12.73, 6.651], [11.194, 2.24, 1.021], [12.372, 5.705, 14.226], [11.043, 10.953, 1.275], [3.154, 9.401, 1.166], [14.356, 2.752, 13.659], [11.557, 2.732, 8.578], [1.645, 13.299, 13.242], [7.004, 9.139, 1.437], [10.766, 14.58, 10.473], [5.315, 7.947, 13.18], [9.057, 9.354, 4.768], [2.992, 2.092, 7.527], [6.543, 0.13, 4.758], [5.736, 11.386, 4.334], [6.239, 9.754, 8.026], [13.378, 14.131, 14.26], [8.325, 6.043, 3.478], [10.72, 3.024, 11.999], [0.627, 12.068, 2.012], [7.997, 6.397, 7.373], [6.053, 3.736, 5.997], [7.762, 6.685, 10.834], [4.875, 13.321, 7.331], [11.885, 7.67, 2.491], [12.176, 6.187, 6.037], [14.229, 9.106, 14.604], [7.287, 12.752, 10.157], [8.028, 13.306, 1.754], [0.682, 1.12, 1.819], [3.388, 2.609, 3.758]], "Te": [[13.173, 11.672, 12.068], [14.313, 8.945, 8.407], [4.251, 13.844, 1.832], [4.42, 0.04, 10.605], [7.591, 0.86, 13.159], [11.991, 14.292, 3.46], [1.102, 7.875, 6.324], [12.008, 9.372, 10.877], [0.275, 4.804, 8.042], [5.525, 11.849, 13.627], [1.912, 5.99, 13.753], [6.22, 3.218, 9.756], [10.239, 10.669, 9.07], [8.45, 5.352, 14.446], [12.775, 13.467, 7.819], [1.892, 13.671, 5.097], [0.159, 1.244, 10.583], [10.121, 3.378, 4.773], [4.293, 0.981, 14.631], [14.742, 4.493, 2.609], [14.018, 2.037, 5.417], [2.512, 9.613, 11.811], [1.319, 6.852, 2.705], [9.872, 0.869, 5.744], [0.651, 6.186, 11.291], [4.044, 6.783, 8.632], [5.121, 7.773, 4.97], [4.564, 5.544, 1.626], [1.574, 12.149, 9.041], [1.876, 10.159, 5.067], [4.907, 4.018, 12.06], [9.65, 11.665, 13.172], [12.525, 10.686, 5.18], [11.408, 6.128, 9.947]]}}, "structure_relaxed_by_dft": {"cubic_cell_side_angstrom": 14.732, "positions_angstrom": {"Ge": [[7.252, 10.295, 10.005], [12.038, 3.304, 13.859], [7.264, 0.119, 7.149], [1.034, 11.591, 11.509], [6.589, 5.951, 12.732], [6.781, 9.302, 3.778], [14.47, 10.467, 3.654], [10.362, 13.218, 1.653], [13.396, 3.672, 10.056], [12.188, 1.0, 6.944], [10.887, 9.682, 3.379], [7.072, 4.882, 1.813], [2.206, 5.076, 9.795], [1.244, 0.88, 6.708], [14.026, 8.516, 2.187], [10.111, 0.673, 12.489], [7.618, 13.168, 14.089], [6.823, 5.877, 5.318], [4.445, 12.226, 9.513], [9.518, 12.458, 10.761], [3.89, 13.813, 12.846], [5.707, 2.295, 4.15], [6.335, 5.813, 9.08], [11.178, 0.033, 14.62], [5.016, 7.968, 0.783], [10.359, 4.659, 7.198], [14.014, 13.911, 1.807], [12.97, 6.637, 8.108], [14.487, 4.773, 0.074], [6.417, 11.667, 6.466], [2.553, 0.521, 3.131], [0.307, 14.316, 8.567], [2.608, 2.278, 10.116], [1.73, 8.725, 14.146]], "Se": [[7.04, 2.552, 2.182], [8.5, 12.757, 6.423], [11.204, 2.184, 1.028], [12.348, 5.645, 14.172], [10.923, 10.878, 1.307], [3.127, 9.386, 1.251], [14.37, 2.724, 13.625], [11.605, 2.607, 8.584], [1.584, 13.285, 13.109], [6.996, 9.105, 1.417], [10.813, 14.403, 10.45], [5.355, 7.967, 13.164], [8.968, 9.312, 4.816], [2.931, 2.256, 7.643], [6.532, 0.182, 4.731], [5.645, 11.339, 4.22], [6.305, 9.737, 7.78], [13.357, 13.987, 14.228], [8.322, 6.086, 3.462], [10.762, 2.916, 11.924], [0.726, 12.018, 2.109], [7.95, 6.465, 7.359], [6.106, 3.737, 6.003], [7.729, 6.775, 10.826], [4.902, 13.303, 7.321], [11.826, 7.643, 2.473], [11.866, 6.311, 6.064], [14.182, 9.163, 14.577], [7.359, 12.817, 9.945], [7.981, 13.322, 1.755], [0.756, 1.067, 1.692], [3.363, 2.681, 3.737]], "Te": [[13.237, 11.471, 11.873], [14.196, 8.906, 8.588], [4.346, 13.907, 1.842], [4.395, 0.022, 10.496], [7.609, 0.848, 13.085], [11.983, 14.263, 3.462], [1.174, 7.905, 6.541], [11.937, 9.033, 10.868], [0.179, 4.784, 7.965], [5.452, 11.813, 13.48], [1.887, 6.033, 13.727], [6.348, 3.27, 9.78], [10.149, 10.46, 9.16], [8.475, 5.267, 14.397], [12.822, 13.325, 7.755], [1.962, 13.721, 5.107], [0.119, 1.181, 10.586], [10.272, 3.403, 4.729], [4.349, 0.994, 14.532], [14.635, 4.494, 2.654], [14.003, 2.019, 5.382], [2.687, 9.617, 11.874], [1.269, 6.841, 2.733], [9.892, 0.886, 5.654], [0.468, 6.434, 11.347], [3.979, 6.821, 8.585], [5.04, 7.695, 4.876], [4.57, 5.515, 1.553], [1.666, 12.032, 8.95], [1.842, 10.148, 5.162], [4.897, 4.063, 11.966], [9.514, 11.546, 13.19], [12.42, 10.674, 5.205], [11.355, 6.104, 10.041]]}}, "run_times": ["melt and quench on a learned NEP in LAMMPS, and an anneal on PET-MAD-S 1.6, 6 runs (100 atoms): 737 to 797 s each on 4 vCPUs (AMD EPYC, Intel Xeon).", "r²SCAN+rVV10 relaxation in VASP, 6 runs (100 atoms): 441 to 1,027 s each on 16 vCPUs (AMD EPYC, Intel Xeon).", "r²SCAN response to a field in VASP, 4 runs (100 atoms): 1,530 to 5,003 s each on 16 vCPUs (AMD EPYC).", "r²SCAN+rVV10 force constants in VASP, 4 runs (100 atoms): 377 to 826 s each on 16 vCPUs (AMD EPYC, Intel Xeon).", "r²SCAN+rVV10 elastic constants in VASP, 6 runs (100 atoms): 749 to 1,202 s each on 16 vCPUs (AMD EPYC, Intel Xeon).", "HSE06 levels in VASP, 4 runs (100 atoms): 156 to 268 s each on 16 vCPUs (AMD EPYC, Intel Xeon).", "r²SCAN optical spectrum in VASP, 4 runs (100 atoms): 415 to 913 s each on 16 vCPUs (AMD EPYC, Intel Xeon)."]}